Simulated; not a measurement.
{"formula": "Y5Fe2B6", "space_group": "R-3m", "property": "plasma frequency and Fermi velocity", "method": {"name": "r²SCAN", "program": "The DFT code and BoltzTraP2 26.3.1", "known_error": "In our tests on 28 metals, its plasma frequencies missed the measured ones by 13% in the median and were mostly too high, most of all in the magnets Fe and FeSn, at 1.7 and 2.6 times the measured."}, "notes": ["BoltzTraP2 interpolated the bands from 1064 irreducible k-points. The sums over the Fermi surface are at 300 K, without spin–orbit coupling. The plasma frequency is Drude's, unscreened. All electrons are taken to have one mean free path λ, which isn't calculated. Correlations that make electrons heavier are left out.", "These are the figures of the magnetic order that is given, and can change much with that order.", "The remaining notes are on the crystal's structure and ground state.", "r²SCAN puts the magnetic metals Cr, Fe and Co too low in energy beside many of their compounds, so one that has been made can seem unstable, most of all where that element is among its competing phases.", "r²SCAN can give a metal moments that are too large, or that the real one lacks, and can choose the wrong order."], "caution": "The crystal's structure or ground state is in some doubt; see the notes after the results.", "values": {"plasma_frequency_eV": 1.12, "rms_fermi_velocity_1e5_m_per_s": 1.51, "resistivity_times_mean_free_path_1e-16_ohm_m2": 64.3, "lowest_plasma_frequency_eV": 1.02, "highest_plasma_frequency_eV": 1.17, "resistivity_times_mean_free_path_along_best_axis_1e-16_ohm_m2": 59.0, "resistivity_times_mean_free_path_along_worst_axis_1e-16_ohm_m2": 78.4}, "structure": {"cell": {"a": 5.406, "c": 23.92}, "sites": [["Y", "3a", 0, 0, 0], ["Y", "6c", 0, 0, 0.2488], ["Y", "6c", 0, 0, 0.4185], ["Fe", "6c", 0, 0, 0.1194], ["B", "18g", 0.332, 0, 0.5]], "relaxed_in": "r²SCAN", "starting_structure": "a guess, made by putting other elements into another crystal's structure, and relaxing or resizing it with learned potentials"}, "ground_state": {"method": "r²SCAN", "program": "dft", "energy_above_hull_meV_per_atom": 2, "magnetic_order": "antiferromagnetic", "kind_of_order_is_decided_in_this_method": false}, "notes_on_the_results": {"notes": ["The plasma frequency is 1.17 eV in the ab plane and 1.02 along c, with a root mean square of 1.12. On their own k-mesh, these sums have 0.33 states per eV and atom at the Fermi level.", "The resistivity times λ is 59.0 × 10⁻¹⁶ Ω m² in the ab plane and 78.4 along c, with a harmonic mean of 64.3.", "The remaining notes are on the crystal's structure and ground state.", "The magnetic order is undecided, since the lowest states are too close to rank with confidence.", "Against the structure on which the magnetic orders were first compared, the lowest one's relaxation strains the crystal by up to 1.3%."]}, "run_times": {"this_property": ["r²SCAN single point with band energies, 11 runs (26 atoms, 392 k-points, spin-polarised): from 43 s (bands at 24 k-points) to 2.5 min (bands at 320 k-points) on 16 vCPUs (AMD EPYC), summing to 18 min.", "BoltzTraP2, band interpolation and Boltzmann transport, 5 runs (26 atoms, 20 bands): from 4 s (24 irreducible k-points) to 14 s (1,064 irreducible k-points) on 4 vCPUs (AMD EPYC), summing to 32 s.", "Together these used 4.8 vCPU-hours."]}}